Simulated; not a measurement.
{"property": "segregation of a dopant, solute or vacancy to a planar fault", "host": "Pt", "host_structure": "fcc", "fault": "coherent twin boundary on (1 1 1)", "guest": "Pd on a site of Pt", "series": ["Guests on sites of Pt at the coherent twin boundary on (1 1 1) in fcc Pt"], "definition": "A segregation energy is that of the cell with the guest at a site, less that with it at the reference, 9.1 Å from the fault's middle. A negative one means that the fault binds the guest.", "method": "r²SCAN, with plane waves and PAW, in a fixed periodic cell of 192 sites, in which the faults lie 18 Å apart and the guest 9.7 Å from its images. The learned potential PET-MAD, which knows no charge, relaxed 15 starts, with the guest or its neighbours pushed off each site. r²SCAN relaxed every atom, from each ideal site, keeping each start's symmetry. The plane waves faded out smoothly about a cutoff of 570 eV, with Gaussian smearing of 0.2 eV, and energies are taken to zero width. It was relaxed on 4×4×1 k-points, and its energy is on 7×7×2. The DFT code's search for lower electronic states ran on each final structure, on the coarser mesh, and included magnetic ones. PBEsol and RPBE repeated the main sites as single points on r²SCAN's structures, at 360 and 360 eV. The structures were scaled by 0.994 for PBEsol and 1.013 for RPBE, which brings the pure host to that functional's own volume. There is no spin–orbit coupling, and no vibration or temperature. Neighbours are listed out to 3.40 Å, or to 1.22 times the nearest one's distance if that is more.", "known_errors": "No segregation energy has been checked directly. The changes that they imply in an intrinsic fault's energy missed their check against four measured alloys of Cu and Ag, with 5 to 10% of solute: all fell, as measured, but the median error was 75% (8 mJ/m²), and the three of Cu fell too far. Wider or longer cells, or denser k-meshes, moved the energies of ten substitutional solutes in nonmagnetic elemental metals by 0.005 eV (5%) on average, and at most by 0.02. Larger cells weren't tried in compounds. A search with three times the starts and no symmetry changed one of 13 cases drawn at random, none of them an interstitial, by over 0.01 eV. That was Ni in TiN, by 0.06, which can leave its site in several directions. A metal's expansion is an estimate, corrected by the finer mesh's stress and a guessed stiffness, and can differ by 0.05 Å from its relaxed structure's.", "segregation_energy_on_the_site_nearest_the_fault's_middle_eV": {"r2SCAN": 0.002, "PBEsol": -0.001, "RPBE": -0.004}, "agreement": "Every method is within 0.01 of zero.", "lowest_site_near_the_fault": {"height_ang": -2.3, "segregation_energy_eV": {"r2SCAN": -0.012, "PBEsol": -0.009, "RPBE": -0.011}}, "sites": [{"height_ang": 0.0, "segregation_energy_eV": {"r2SCAN": 0.002, "PBEsol": -0.001, "RPBE": -0.004}, "r2SCAN": {"without_the_guest": {"stacking": "hexagonal", "neighbours_ang": "6 Pt at 2.787, 6 Pt at 2.808", "bader_charge_e": -0.01}, "neighbours_ang": "6 Pt at 2.787, 6 Pt at 2.803", "move_off_the_site_ang": 0.0, "bader_charge_e": 0.16, "segregation_on_the_coarser_mesh_eV": -0.001}}, {"height_ang": -2.3, "segregation_energy_eV": {"r2SCAN": -0.012, "PBEsol": -0.009, "RPBE": -0.011}, "r2SCAN": {"without_the_guest": {"stacking": "cubic", "neighbours_ang": "9 Pt at 2.786, 3 Pt at 2.808", "bader_charge_e": 0.0}, "neighbours_ang": "9 Pt at 2.784, 3 Pt at 2.804", "move_off_the_site_ang": 0.01, "bader_charge_e": 0.17, "segregation_on_the_coarser_mesh_eV": -0.013}}, {"height_ang": -4.57, "segregation_energy_eV": {"r2SCAN": -0.002}, "r2SCAN": {"without_the_guest": {"stacking": "cubic", "neighbours_ang": "12 Pt at 2.786", "bader_charge_e": 0.0}, "neighbours_ang": "12 Pt at 2.782", "move_off_the_site_ang": 0.0, "bader_charge_e": 0.17, "segregation_on_the_coarser_mesh_eV": -0.004}}, {"height_ang": -6.85, "segregation_energy_eV": {"r2SCAN": 0.001}, "r2SCAN": {"without_the_guest": {"stacking": "cubic", "neighbours_ang": "12 Pt at 2.787", "bader_charge_e": 0.0}, "neighbours_ang": "12 Pt at 2.784", "move_off_the_site_ang": 0.0, "bader_charge_e": 0.17, "segregation_on_the_coarser_mesh_eV": 0.0}}, {"height_ang": -9.12, "role": "the reference", "stands_at_eV": 0.0, "r2SCAN": {"without_the_guest": {"stacking": "cubic", "neighbours_ang": "12 Pt at 2.787", "bader_charge_e": 0.0}, "neighbours_ang": "12 Pt at 2.784", "move_off_the_site_ang": 0.0, "bader_charge_e": 0.17}}], "change_in_the_fault's_energy_for_each_percent_of_those_sites_mJ_per_m2": {"about": "It's an estimate for dilute guests spread at random, with no segregation. One part sums the energies on the 5 atomic planes of Pt nearest the fault, and is uncertain by about 0.6, from the reference alone. The other is from the fault's own stress, as each per cent changes the lattice by −0.012%, taken as alike along all axes.", "r2SCAN": -0.9, "its_parts": {"from_the_sites": -0.6, "from_the_lattice": -0.2}}, "relaxation_volume_at_the_reference_from_the_cell's_pressure_r2SCAN_ang3": -0.5, "clean_fault_r2SCAN": {"energy_mJ_per_m2": 163, "expansion_along_the_normal_ang": 0.04, "volume_for_each_site_ang3": 15.34}, "perfect_crystal_r2SCAN": {"space_group": "Fm-3m (225)", "unstrained_cell_to_which_the_indices_refer": {"a_ang": 3.942, "b_ang": 3.942, "c_ang": 3.942, "alpha": 90.0, "beta": 90.0, "gamma": 90.0}, "bulk_modulus_at_fixed_shape_and_sites_GPa": 271}, "structures_r2SCAN": {"about": "The atoms are those nearest the guest, in Å from it, with z along the fault's normal.", "cell_ang": [[8.361, -4.827, 0.0], [0.0, 9.655, 0.0], [0.0, 0.0, 36.49]], "at_a_height_of_0.0_ang": ["Pd 0.000 0.000 0.000", "Pt 1.395 2.412 0.000", "Pt 2.787 0.002 0.000", "Pt -1.392 -2.414 0.000", "Pt 1.392 -2.414 0.000", "Pt -2.787 0.002 0.000", "Pt -1.395 2.412 0.000", "Pt -1.392 0.804 -2.296", "Pt -1.392 0.804 2.296", "Pt 0.000 -1.607 -2.296", "Pt 0.000 -1.607 2.296", "Pt 1.392 0.804 -2.296", "Pt 1.392 0.804 2.296", "Pt -2.784 -1.607 -2.296", "Pt -2.784 -1.607 2.296", "Pt 2.784 -1.607 -2.296", "Pt 2.784 -1.607 2.296", "Pt 0.000 3.215 -2.296", "Pt 0.000 3.215 2.296", "Pt -4.179 -2.413 0.000", "Pt 0.000 4.826 0.000", "Pt 4.179 -2.413 0.000", "Pt 4.179 0.804 -2.300", "Pt 4.179 0.804 2.300", "Pt -2.786 3.217 -2.300", "Pt -2.786 3.217 2.300", "Pt -1.393 -4.021 -2.300", "Pt -1.393 -4.021 2.300", "Pt 1.393 -4.021 -2.300", "Pt 1.393 -4.021 2.300"], "at_the_reference": ["Pd 0.000 0.000 0.000", "Pt 1.392 2.411 0.000", "Pt 2.784 0.000 0.000", "Pt -1.392 -2.411 0.000", "Pt 1.392 -2.411 0.000", "Pt -2.784 0.000 0.000", "Pt -1.392 2.411 0.000", "Pt 1.393 0.804 -2.274", "Pt -1.393 -0.804 2.274", "Pt 1.393 -0.804 2.274", "Pt 0.000 -1.608 -2.274", "Pt 0.000 1.608 2.274", "Pt -1.393 0.804 -2.274", "Pt 2.784 1.607 2.271", "Pt -2.784 -1.607 -2.271", "Pt 0.000 -3.215 2.271", "Pt 2.784 -1.607 -2.271", "Pt -2.784 1.607 2.271", "Pt 0.000 3.215 -2.271", "Pt 1.392 0.804 4.546", "Pt -1.392 -0.804 -4.546", "Pt 0.000 -1.608 4.546", "Pt 1.392 -0.804 -4.546", "Pt -1.392 0.804 4.546", "Pt 0.000 1.608 -4.546", "Pt -4.179 -0.804 2.274", "Pt 2.786 3.217 -2.274", "Pt -2.786 -3.217 2.274", "Pt 4.179 0.804 -2.274", "Pt -1.393 -4.021 -2.274"]}, "run_times": ["r²SCAN relaxation of the perfect crystal, in the DFT code (1 atoms): 16 s on 8 vCPUs (AMD EPYC).", "r²SCAN relaxation of a fault, with single points of it and of the perfect crystal, in the DFT code, in which at least one calculation stopped for want of memory (16 atoms): 1,510 s on 16 vCPUs (Intel Xeon).", "a search of a guest's sites and forms on the learned potential PET-MAD (192 atoms): 102 s on 16 vCPUs (AMD EPYC).", "r²SCAN runs of the wide cell without a guest, in the DFT code (192 atoms): 169 s on 16 vCPUs (AMD EPYC 9755).", "r²SCAN runs of the wide cell without a guest, in the DFT code (192 atoms): 38 s on one H100.", "r²SCAN relaxation and single point of a guest at one site, in the DFT code, 5 runs (192 atoms): 95 to 117 s each on one H100.", "PBEsol search for the perfect crystal's volume, in the DFT code (1 atoms): 5 s on 8 vCPUs (AMD EPYC).", "PBEsol single points on r²SCAN's structures, in the DFT code, 3 runs (192 atoms): 667 to 1,083 s each on 16 vCPUs (AMD EPYC 9755, Intel Xeon 6975P-C).", "RPBE search for the perfect crystal's volume, in the DFT code (1 atoms): 5 s on 8 vCPUs (AMD EPYC).", "RPBE single points on r²SCAN's structures, in the DFT code, 3 runs (192 atoms): 941 to 1,630 s each on 16 vCPUs (AMD EPYC 9755)."]}